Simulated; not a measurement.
{"formula": "V6CoIr5", "space_group": "C2/m", "property": "Mössbauer parameters", "of": {"nucleus": "193Ir"}, "method": {"name": "r²SCAN", "program": "dft", "known_error": "These runs use the DFT code's usual PAW data, as the ground state did."}, "notes": ["The hyperfine field rests on the calculated magnetic order, leaves out its orbital and dipolar parts, which can be as large, and isn't given as a value. It has hardly been tested at this nucleus, and may be several times off.", "Spin–orbit coupling is left out, which can move the gradients at and beside Ir. In our tests it moved some heavy elements' by next to nothing, and Bi's in Bi₂Se₃ by over half.", "The gradients are those of the magnetic state, whose order, uneven filling of the orbitals or slight distortion can give a site a gradient or an asymmetry that the structure's symmetry forbids.", "The remaining notes are on the crystal's structure and ground state.", "r²SCAN puts the magnetic metals Cr, Fe and Co too low in energy beside many of their compounds, so one that has been made can seem unstable, most of all where that element is among its competing phases.", "r²SCAN can give a metal moments that are too large, or that the real one lacks, and can choose the wrong order."], "structure": {"cell": {"a": 13.512, "b": 3.973, "c": 7.03, "beta": 121.16}, "sites": [["V", "4i", 0.1487, 0, 0.9057], ["V", "4i", 0.1789, 0, 0.4282], ["V", "4i", 0.4738, 0, 0.7316], ["Co", "2a", 0, 0, 0], ["Ir", "2c", 0, 0, 0.5], ["Ir", "4i", 0.3339, 0, 0.3048], ["Ir", "4i", 0.3353, 0, 0.8652]], "relaxed_in": "r²SCAN", "starting_structure": "a calculated one from the Alexandria database"}, "values": {"sites": {"Ir1": {"isomer_shift_mm_per_s": 1.39, "quadrupole_splitting_mm_per_s": 1.29, "Vzz_1e21_V_per_m2": 8.02, "asymmetry": 0.49, "Vzz_axis": "at 21° to its shortest bond (to V)", "contact_hyperfine_field_T": null}, "Ir2": {"isomer_shift_mm_per_s": 1.23, "quadrupole_splitting_mm_per_s": 0.95, "Vzz_1e21_V_per_m2": 6.14, "asymmetry": 0.16, "Vzz_axis": "at 53° to its shortest bond (to V)", "contact_hyperfine_field_T": null}, "Ir3": {"isomer_shift_mm_per_s": 1.64, "quadrupole_splitting_mm_per_s": 1.04, "Vzz_1e21_V_per_m2": 6.71, "asymmetry": 0.13, "Vzz_axis": "towards a neighbouring V", "contact_hyperfine_field_T": null}}, "mean_isomer_shift_mm_per_s": 1.43}, "ground_state": {"method": "r²SCAN", "program": "dft", "energy_above_hull_meV_per_atom": 49, "magnetic_order": "ferrimagnetic"}, "notes_on_the_results": {"notes": ["The parameters are for atoms at rest. Velocities are for the γ ray of 73 keV. The splitting has the sign of eQVzz, for the ground level's tabulated quadrupole moment Q of +751 mb (Stone, IAEA, INDC(NDS)-0833, 2021). A site's number counts its element's sites in the structure's order.", "At Ir1 the calculation gives a contact hyperfine field of −9.7 T, counted as positive along the crystal's net spin moment.", "At Ir2 the calculation gives a contact hyperfine field of −14.8 T, counted as positive along the crystal's net spin moment.", "At Ir3 the calculation gives a contact hyperfine field of −9.0 T, counted as positive along the crystal's net spin moment.", "By Löwdin's projections in the DFT code, Ir1's d orbitals hold 7.94 electrons, and dxy + dx²−y² − (dxz + dyz)/2 − dz² is +0.05, with z along the axis of Vzz; Ir2's d orbitals hold 7.94 electrons, and dxy + dx²−y² − (dxz + dyz)/2 − dz² is 0.00, with z along the axis of Vzz; Ir3's d orbitals hold 7.93 electrons, and dxy + dx²−y² − (dxz + dyz)/2 − dz² is +0.02, with z along the axis of Vzz. These counts move charge from anions to cations, so they compare only between sites with like neighbours, and to about 0.03 electron. A positive imbalance makes Vzz more positive, but uneven p orbitals, which aren't counted, often outweigh it.", "The isomer shift is against Ir metal, from the density at the nucleus by a straight line that is fitted to the measured shifts of 7 sites. So few sites make the known error itself unsure, and five of them are complex ions, which we calculated in salts of our own choice.", "The remaining notes are on the crystal's structure and ground state.", "The crystal's relaxation began in space group Immm with 12 atoms in the primitive cell, and didn't keep that symmetry."]}, "run_times": {"this_property": ["r²SCAN single point with electric field gradients (12 atoms, 1,152 k-points, spin-polarised): 2.7 min on 16 vCPUs (Intel Xeon).", "r²SCAN single point with electric field gradients on a coarser k-mesh as a check (12 atoms, 560 k-points, spin-polarised): 91 s on 16 vCPUs (Intel Xeon).", "r²SCAN single point (12 atoms, 640 k-points, spin-polarised): 86 s on 16 vCPUs (AMD EPYC).", "Together these used 90 vCPU-minutes."]}}